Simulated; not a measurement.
{"formula": "Ba5Bi2AsO", "space_group": "Cmc2_1", "property": "electric field gradients and quadrupole couplings", "method": {"name": "r²SCAN+rVV10", "program": "dft", "known_error": "In our tests on 74 crystals, 83 quadrupole couplings of various elements lay typically 10% from the measured ones, and within 25% four times in five, though small ones can be far off."}, "notes": ["The gradients are for atoms at rest. Vzz is the tensor's principal value of largest size. A coupling is the size of eQVzz/h, for the isotope's tabulated quadrupole moment Q (Stone, IAEA, INDC(NDS)-0833, 2021, and for Bi arXiv:2503.19488). A site's number counts its element's sites in the structure's order. The gradients are calculated with harder PAW data than usual, which can change the gradients at elements other than Bi by about a tenth.", "Spin–orbit coupling is left out, which can move the gradients at and beside Bi. In our tests it moved some heavy elements' by next to nothing, and Bi's in Bi₂Se₃ by over half."], "values": {"sites": {"Ba1": {"Vzz_1e21_V_per_m2": -5.15, "asymmetry": 0.3, "isotope": "137Ba", "quadrupole_coupling_size_MHz": 29.4, "highest_NQR_line_MHz": 14.9}, "Ba2": {"Vzz_1e21_V_per_m2": -5.12, "asymmetry": 0.49, "isotope": "137Ba", "quadrupole_coupling_size_MHz": 29.2, "highest_NQR_line_MHz": 15.2}, "Ba3": {"Vzz_1e21_V_per_m2": -4.89, "asymmetry": 0.77, "isotope": "137Ba", "quadrupole_coupling_size_MHz": 27.9, "highest_NQR_line_MHz": 15.3}, "Ba4": {"Vzz_1e21_V_per_m2": 11.8, "asymmetry": 0.27, "isotope": "137Ba", "quadrupole_coupling_size_MHz": 67.6, "highest_NQR_line_MHz": 34.2}, "Ba5": {"Vzz_1e21_V_per_m2": -11.0, "asymmetry": 0.69, "isotope": "137Ba", "quadrupole_coupling_size_MHz": 62.5, "highest_NQR_line_MHz": 33.6}, "Bi1": {"Vzz_1e21_V_per_m2": 52.3, "asymmetry": 0.24, "Vzz_axis": "along a", "isotope": "209Bi", "quadrupole_coupling_size_MHz": 534, "highest_NQR_line_MHz": 88.6}, "Bi2": {"Vzz_1e21_V_per_m2": 64.6, "asymmetry": 0.32, "Vzz_axis": "along a", "isotope": "209Bi", "quadrupole_coupling_size_MHz": 659, "highest_NQR_line_MHz": 109}, "As": {"Vzz_1e21_V_per_m2": -2.42, "asymmetry": 0.75, "isotope": "75As", "quadrupole_coupling_size_MHz": 18.2, "highest_NQR_line_MHz": 9.91}, "O": {"Vzz_1e21_V_per_m2": -1.27, "asymmetry": 0.14, "isotope": "17O", "quadrupole_coupling_size_MHz": 0.788, "highest_NQR_line_MHz": 0.235}}}, "structure": {"cell": {"a": 4.539, "b": 20.272, "c": 15.438}, "sites": [["Ba", "4a", 0, 0.0115, 0], ["Ba", "4a", 0, 0.1637, 0.2351], ["Ba", "4a", 0, 0.1645, 0.6053], ["Ba", "4a", 0, 0.2056, 0.8988], ["Ba", "4a", 0, 0.4779, 0.2173], ["Bi", "4a", 0, 0.3586, 0.562], ["Bi", "4a", 0, 0.3895, 0.9079], ["As", "4a", 0, 0.3191, 0.2547], ["O", "4a", 0, 0.0391, 0.6404]], "relaxed_in": "r²SCAN+rVV10", "starting_structure": "a calculated one from the Alexandria database"}, "ground_state": {"method": "r²SCAN+rVV10", "program": "dft", "energy_above_hull_meV_per_atom": 93, "magnetic_order": "none"}, "notes_on_the_results": {"notes": ["By Löwdin's projections, Bi1's p orbital along the axis of Vzz holds 1.12 electrons, and the two across it 1.37 each on average; Bi2's p orbital along the axis of Vzz holds 1.11 electrons, and the two across it 1.38 each on average. These counts move charge from anions to cations, so they compare only between sites with like neighbours, and to about 0.03 electron. In our tests such counts followed large changes of a gradient, but not always those of about 10%.", "At Ba1, Ba2, Ba3, Ba4, Ba5, As and O, a coarser mesh of k-points may change the gradient by up to a quarter, or by 0.04 × 10²¹ V/m² where it is small."]}, "run_times": {"this_property": ["r²SCAN+rVV10 single point with electric field gradients, 2 runs (18 atoms, 800 eV cutoff): 70 s (144 k-points) and 7.1 min (432 k-points) on 16 vCPUs.", "r²SCAN+rVV10 single point (18 atoms, 144 k-points): 45 s on 16 vCPUs (AMD EPYC).", "Together these used 2.4 vCPU-hours."]}}